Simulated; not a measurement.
{"formula": "Y3Co3Ga8", "space_group": "Immm", "property": "altermagnetism and spin splitting", "method": {"name": "r²SCAN", "program": "dft", "known_error": "Its classing of a given order agreed with a second analysis for all 137 antiferromagnets in our tests, so it is as sure as the calculated order and structure."}, "notes": ["The remaining notes are on the crystal's structure and ground state.", "r²SCAN puts the magnetic metals Cr, Fe and Co too low in energy beside many of their compounds, so one that has been made can seem unstable, most of all where that element is among its competing phases.", "r²SCAN can give a metal moments that are too large, or that the real one lacks, and can choose the wrong order."], "values": {"is_altermagnet": false, "largest_spin_moment_within_a_sphere_μB": 1.74}, "structure": {"cell": {"a": 4.14, "b": 9.404, "c": 12.249}, "sites": [["Y", "2a", 0, 0, 0], ["Y", "4i", 0, 0, 0.3095], ["Co", "2d", 0.5, 0, 0.5], ["Co", "4h", 0, 0.1855, 0.5], ["Ga", "8l", 0, 0.2876, 0.1258], ["Ga", "8l", 0, 0.3629, 0.3453]], "relaxed_in": "r²SCAN", "starting_structure": "a calculated one from the Alexandria database"}, "ground_state": {"method": "r²SCAN", "program": "dft", "energy_above_hull_meV_per_atom": 44, "magnetic_order": "antiferromagnetic"}, "notes_on_the_results": {"notes": ["In the calculated order, spins are parallel out to 6.45 Å, and opposed in all of the Co2–Co2 pairs at 6.58 Å and in all of the Co1–Co2 pairs at 6.80 Å. An element's sites are numbered as they come in the structure. The real crystal's pattern can be another.", "It isn't an altermagnet, since a translation takes one spin's atoms to the other's, which makes the two spins' bands the same at every k-point. None of the orders that were searched is one."]}}